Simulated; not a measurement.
{"formula": "ScMgZrZn", "space_group": "F-43m", "property": "Bader charges", "method": {"name": "r²SCAN, with Bader's analysis of the density", "program": "our DFT code", "known_error": "In our tests on over 100 crystals, our DFT code's and VASP's mean charges of an element differed by 0.01 e in the median, and by about 0.3 e at most, in perchlorates, where our DFT code's match a calculation with all the electrons."}, "notes": ["A Bader charge is not an oxidation state: in a salt it's usually smaller, and in an alloy it also counts how the atoms share the space.", "Our own script averages the atoms' charges, and gives any maximum of the density on a bond between two like atoms of a non-metal or metalloid to those atoms.", "Electrons between the atoms, as in an electride, count as an atom's unless the density has a maximum there."], "caution": "The crystal's structure or ground state is in some doubt; see the notes after the results.", "values": {"mean_charges_e": {"Sc": 1.28, "Mg": 1.02, "Zr": -0.04, "Zn": -2.27}, "mean_basin_volumes_Å3": {"Sc": 13.6, "Mg": 9.5, "Zr": 26.5, "Zn": 30.8}}, "structure": {"cell": {"a": 6.848}, "sites": [["Sc", "4a", 0, 0, 0], ["Mg", "4c", 0.25, 0.25, 0.25], ["Zr", "4b", 0.5, 0.5, 0.5], ["Zn", "4d", 0.75, 0.75, 0.75]], "relaxed_in": "r²SCAN", "starting_structure": "a calculated one from the Alexandria database"}, "ground_state": {"method": "r²SCAN", "program": "our DFT code", "energy_above_hull_meV_per_atom": 103, "magnetic_order": "antiferromagnetic"}, "notes_on_the_results": {"notes": ["The remaining notes are on the crystal's structure and ground state.", "Only some starts reach its moments, and DFT often gives such a metal moments that the real one lacks, so this one's may not be real."]}, "run_times": {"this_property": ["Our DFT code, r²SCAN single point with Bader charges, 2 runs (8 atoms, 1,372 k-points, spin-polarised): 81 s to 1.9 min each on 16 vCPUs (Intel Xeon)."]}}